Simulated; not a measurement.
{"material": "amorphous SiO₂/largely crystalline HfO₂ with an oxide layer of 75% Lu and 25% Ba", "family": "dipole layers between amorphous silica and largely crystalline hafnia", "design": {"dopant": "Lu", "codopant": "Ba", "share": 25}, "added_cations_1e14_per_cm2": {"Ba": 1.81, "Lu": 5.44}, "method": "Learned potentials made this structure. NEP89 quenched the two films, and PET-MAD relaxed them, and then, with every mass set to 25 u, melted the middle of the stack at 5000 K, held it at 3200 K for 4.5 ps, cooled it to 1400 K in 9 ps and then to 100 K, and relaxed it. r²SCAN at 500 eV (PAW, Γ point, dipole correction) then relaxed it for up to 12 steps, towards 0.12 eV/Å. Atoms tagged 0 stayed where the potentials put them, and those tagged 2 moved as one body. The undoped stacks' and crystalline oxides' values were calculated beforehand in the DFT code, with the same PAW files. A threshold shift is the vacuum step of a blank, which is the same stack with a layer of HfO₂, less this stack's.", "check_against_measurements": "This method missed its check: for six elements, differences between mean shifts were 0.32 V off, where 0.25 was allowed and predicting no change gives 0.44. That supports a large change's direction, and not its size. The other quantities are unchecked. No measured shift was compared for Ba. No measured shift was compared for Lu.", "limits": "There is no silicon channel, gate metal or fixed charge, and the layer was put at the interface by hand. The potentials have no explicit long-range electrostatics. PET-MAD's energies favour large dipoles more than r²SCAN's do, so it probably exaggerates differences between layers. The slab's free faces can set its gap. The melt's height is fixed by an assumed volume for each oxide, which the added thickness mostly repeats.", "note": "This is one small glass. Its step scatters from glass to glass by 0.6 to 1.2 V, depending on the layer, so only the mean of many is a prediction. A state's shares are as the DFT code divides it among the atoms, and another division would give other shares.", "zero_of_the_shifts": "The blank only adds HfO₂ to HfO₂, which should shift nothing, yet its vacuum step lies 0.26 ± 0.05 V from that of the stack with no layer, for an unknown cause. So the zero of these shifts is unsure by about that much, and those from the blank were mostly more negative than the measured ones.", "threshold_shift_of_all_cells_V": {"mean": -0.548, "standard_error": 0.073, "cells": 128, "mean_from_the_stack_with_no_layer": -0.284}, "r2SCAN": {"vacuum_step_hafnia_less_silica_eV": -2.218, "slab_gap_eV": 2.909, "highest_filled_state_shares": {"Si": 0.02, "O": 0.94, "Hf": 0.0, "Lu": 0.03, "Ba": 0.01}, "lowest_empty_state_shares": {"Si": 0.0, "O": 0.4, "Hf": 0.6, "Lu": 0.0, "Ba": 0.0}, "threshold_shift_V": 0.44, "largest_force_left_eV_per_angstrom": 0.089, "dopants": {"Ba": {"effective_coordination_number": 3.46, "oxygen_bond_angstrom": 2.66, "share_of_its_oxygens_on_Si": 0.56, "share_of_its_oxygens_on_Hf": 0.44}, "Lu": {"effective_coordination_number": 5.16, "oxygen_bond_angstrom": 2.187, "share_of_its_oxygens_on_Si": 0.45, "share_of_its_oxygens_on_Hf": 0.66}}, "Si_O_Si_bridges": 40, "oxygens_on_one_Si": 16, "O_O_bonds": 0}, "structure_from_the_learned_potentials": {"cell_angstrom": [10.5, 10.5, 29.0], "elements": "Si O O Si O O O O O O O O O O Si O O O O Si O Si O Si O O O Si O O Si O Si Si O O O O O Si O O Si Si Si Si Si O O O O O O Si Si O O O Si Si Si Si O O O O O O Si Si O O O O O Hf O O Hf Hf O O O Hf Hf O Hf O Hf O O Hf O O O O O O O O O O Hf Hf O Hf O Hf Hf Hf O O Hf O O O O O O O O Hf O O O O O O Hf O O Hf O Hf Hf O Hf O Hf Hf Hf O O O O Lu O O Lu O O Lu Lu O Ba Ba O Lu Lu O O O O", "tags": "0110000011001011011111110101001001100110111010111110011011000011000001101222211212122212221112222212212111211111211122111211212112221111222121221111111111111111111", "positions_angstrom": [[5.218, 5.362, 7.849], [9.832, 8.626, 12.906], [10.356, 1.91, 9.19], [4.324, 3.213, 5.96], [1.137, 1.319, 5.776], [6.629, 0.207, 5.979], [0.399, 10.289, 7.93], [4.559, 6.758, 7.29], [8.459, 6.344, 12.547], [1.405, 0.42, 11.666], [2.836, 3.386, 5.319], [2.194, 7.564, 6.506], [0.784, 8.448, 10.006], [7.838, 1.337, 8.096], [1.121, 2.94, 9.13], [8.785, 5.805, 10.071], [4.456, 1.588, 6.089], [9.102, 9.547, 9.543], [7.228, 8.808, 12.577], [1.232, 0.621, 16.951], [5.386, 5.407, 9.412], [4.367, 9.918, 9.303], [3.472, 0.48, 10.071], [8.153, 5.174, 11.464], [0.028, 6.51, 5.358], [9.746, 1.504, 13.039], [10.154, 7.907, 7.511], [8.415, 7.837, 13.192], [5.563, 3.87, 5.084], [4.366, 4.037, 7.383], [2.631, 1.293, 11.182], [4.326, 9.26, 6.138], [7.028, 4.199, 5.786], [9.4, 4.802, 8.942], [8.47, 7.556, 14.804], [3.38, 8.829, 8.502], [7.637, 2.713, 5.994], [5.46, 9.359, 10.389], [2.461, 8.341, 14.317], [1.472, 2.885, 6.055], [5.878, 7.054, 11.361], [7.229, 2.257, 13.066], [5.773, 8.582, 11.779], [0.607, 7.782, 6.188], [3.616, 1.745, 14.061], [0.201, 0.11, 6.309], [8.599, 2.304, 12.242], [9.024, 3.843, 11.827], [1.419, 9.834, 18.041], [6.595, 4.707, 11.565], [4.576, 8.882, 12.81], [1.792, 2.91, 7.646], [9.182, 0.542, 5.998], [5.283, 5.59, 11.02], [8.729, 1.962, 9.266], [9.522, 5.233, 7.408], [8.401, 3.542, 9.097], [2.128, 2.639, 10.34], [10.381, 8.952, 8.744], [7.81, 1.194, 6.494], [5.103, 0.162, 6.531], [3.623, 8.076, 7.077], [0.448, 4.433, 9.408], [8.428, 1.458, 10.807], [5.194, 0.178, 8.138], [0.514, 9.245, 5.474], [6.644, 5.122, 7.081], [0.252, 3.848, 5.582], [9.777, 5.136, 5.82], [3.922, 9.04, 14.312], [3.596, 1.726, 12.419], [8.309, 4.967, 5.098], [7.199, 10.235, 20.221], [5.38, 8.466, 22.091], [5.381, 5.747, 21.906], [1.883, 7.002, 23.488], [1.882, 5.748, 21.906], [3.601, 7.08, 20.162], [8.945, 0.634, 19.744], [5.378, 1.746, 23.48], [4.88, 2.657, 14.591], [3.628, 0.453, 23.844], [4.841, 9.917, 17.986], [7.129, 9.584, 22.377], [0.13, 4.339, 22.394], [1.877, 3.222, 22.098], [8.939, 5.876, 19.784], [7.127, 2.894, 23.914], [8.877, 1.746, 23.482], [8.88, 3.225, 22.101], [7.222, 2.382, 16.289], [7.049, 3.497, 17.946], [0.339, 1.851, 19.628], [7.129, 8.148, 23.91], [1.873, 0.498, 21.893], [8.884, 5.753, 21.913], [8.877, 0.5, 21.894], [1.882, 8.468, 22.09], [0.064, 4.533, 20.15], [0.128, 2.893, 23.916], [5.378, 0.496, 21.892], [0.025, 1.777, 16.956], [3.63, 4.336, 22.387], [1.934, 5.889, 19.764], [3.926, 0.177, 14.602], [9.164, 5.565, 15.591], [3.632, 8.15, 23.909], [10.409, 3.38, 18.301], [6.759, 3.335, 14.651], [1.908, 0.638, 19.778], [10.496, 7.398, 16.793], [7.101, 4.897, 20.108], [5.381, 7.0, 23.489], [8.42, 7.507, 18.906], [5.69, 2.219, 18.551], [5.307, 7.264, 18.274], [7.127, 0.452, 23.849], [3.633, 5.705, 23.861], [0.468, 6.19, 14.681], [6.925, 5.161, 15.695], [1.815, 4.474, 18.228], [3.631, 9.585, 22.373], [8.995, 10.082, 18.044], [3.681, 4.556, 20.168], [7.131, 5.705, 23.867], [3.439, 1.845, 20.021], [8.881, 8.471, 22.099], [0.05, 9.802, 20.243], [10.141, 8.484, 18.482], [5.38, 3.221, 22.095], [0.138, 5.706, 23.87], [1.877, 1.746, 23.481], [8.841, 4.849, 17.902], [5.232, 5.838, 19.753], [1.649, 5.793, 16.405], [0.229, 4.289, 16.341], [0.132, 9.587, 22.375], [0.125, 0.452, 23.85], [8.883, 7.003, 23.495], [3.686, 8.444, 18.604], [7.13, 4.339, 22.392], [4.915, 8.281, 15.383], [3.628, 2.894, 23.91], [0.135, 8.149, 23.909], [5.327, 4.708, 18.014], [3.687, 3.142, 18.395], [0.272, 7.033, 19.808], [3.452, 9.698, 20.21], [0.439, 8.461, 14.828], [2.343, 7.032, 17.945], [8.5, 2.479, 18.936], [5.25, 0.562, 19.742], [10.066, 10.116, 11.329], [2.209, 2.332, 14.599], [6.731, 10.095, 16.424], [1.616, 6.467, 11.45], [3.826, 5.401, 11.563], [5.204, 6.321, 16.295], [0.158, 2.385, 14.813], [8.894, 3.914, 14.571], [2.436, 1.495, 17.639], [0.878, 10.483, 15.518], [3.426, 5.409, 15.827]]}, "structure_after_r2SCAN": {"cell_angstrom": [10.5, 10.5, 29.0], "elements": "Si O O Si O O O O O O O O O O Si O O O O Si O Si O Si O O O Si O O Si O Si Si O O O O O Si O O Si Si Si Si Si O O O O O O Si Si O O O Si Si Si Si O O O O O O Si Si O O O O O Hf O O Hf Hf O O O Hf Hf O Hf O Hf O O Hf O O O O O O O O O O Hf Hf O Hf O Hf Hf Hf O O Hf O O O O O O O O Hf O O O O O O Hf O O Hf O Hf Hf O Hf O Hf Hf Hf O O O O Lu O O Lu O O Lu Lu O Ba Ba O Lu Lu O O O O", "tags": "0110000011001011011111110101001001100110111010111110011011000011000001101222211212122212221112222212212111211111211122111211212112221111222121221111111111111111111", "positions_angstrom": [[5.218, 5.362, 7.849], [9.495, 8.82, 12.775], [10.301, 1.962, 9.171], [4.324, 3.213, 5.96], [1.137, 1.319, 5.776], [6.629, 0.207, 5.979], [0.399, 10.289, 7.93], [4.559, 6.758, 7.29], [8.263, 6.472, 12.484], [1.352, 0.488, 11.655], [2.836, 3.386, 5.319], [2.194, 7.564, 6.506], [0.773, 8.501, 10.024], [7.838, 1.337, 8.096], [1.064, 3.009, 9.101], [8.657, 5.869, 10.033], [4.456, 1.588, 6.089], [9.059, 9.521, 9.49], [6.866, 8.89, 12.599], [0.905, 0.872, 16.677], [5.334, 5.394, 9.426], [4.291, 9.975, 9.261], [3.34, 0.544, 9.941], [8.017, 5.262, 11.424], [0.028, 6.51, 5.358], [9.548, 1.584, 12.928], [10.154, 7.907, 7.511], [8.127, 7.978, 13.087], [5.563, 3.87, 5.084], [4.366, 4.037, 7.383], [2.552, 1.353, 11.088], [4.326, 9.26, 6.138], [7.028, 4.199, 5.786], [9.34, 4.859, 8.941], [8.159, 7.739, 14.697], [3.38, 8.829, 8.502], [7.637, 2.713, 5.994], [5.355, 9.46, 10.373], [2.108, 8.499, 14.161], [1.472, 2.885, 6.055], [5.566, 7.112, 11.347], [7.008, 2.265, 12.929], [5.48, 8.644, 11.738], [0.607, 7.782, 6.188], [3.384, 1.903, 13.888], [0.201, 0.11, 6.309], [8.39, 2.358, 12.13], [8.847, 3.895, 11.736], [1.069, 10.1, 17.766], [6.457, 4.802, 11.643], [4.182, 8.972, 12.642], [1.792, 2.91, 7.646], [9.182, 0.542, 5.998], [5.115, 5.593, 11.017], [8.68, 2.045, 9.218], [9.522, 5.233, 7.408], [8.325, 3.606, 9.054], [2.052, 2.715, 10.316], [10.381, 8.952, 8.744], [7.81, 1.194, 6.494], [5.103, 0.162, 6.531], [3.623, 8.076, 7.077], [0.372, 4.481, 9.42], [8.299, 1.502, 10.716], [5.194, 0.178, 8.138], [0.514, 9.245, 5.474], [6.644, 5.122, 7.081], [0.252, 3.848, 5.582], [9.777, 5.136, 5.82], [3.56, 9.213, 14.142], [3.56, 1.809, 12.275], [8.309, 4.967, 5.098], [6.823, 10.539, 19.912], [4.988, 8.79, 21.769], [4.989, 6.071, 21.584], [1.491, 7.326, 23.166], [1.49, 6.072, 21.584], [3.231, 7.393, 19.865], [8.563, 0.947, 19.413], [4.986, 2.07, 23.158], [4.636, 2.775, 14.484], [3.236, 0.777, 23.522], [4.485, 10.213, 17.675], [6.737, 9.908, 22.055], [-0.262, 4.663, 22.072], [1.485, 3.545, 21.776], [8.572, 6.154, 19.467], [6.734, 3.217, 23.592], [8.484, 2.07, 23.16], [8.487, 3.548, 21.779], [6.965, 2.634, 16.007], [6.696, 3.802, 17.597], [-0.023, 2.134, 19.329], [6.736, 8.472, 23.588], [1.481, 0.822, 21.571], [8.491, 6.076, 21.591], [8.484, 0.823, 21.572], [1.489, 8.792, 21.768], [-0.307, 4.823, 19.84], [-0.265, 3.217, 23.594], [4.986, 0.819, 21.57], [-0.301, 2.022, 16.692], [3.237, 4.66, 22.065], [1.576, 6.199, 19.446], [3.608, 0.332, 14.463], [8.836, 5.759, 15.346], [3.239, 8.474, 23.587], [10.061, 3.653, 18.006], [6.479, 3.537, 14.348], [1.559, 0.94, 19.473], [10.194, 7.679, 16.565], [6.727, 5.195, 19.795], [4.988, 7.324, 23.167], [8.032, 7.789, 18.62], [5.344, 2.512, 18.202], [4.966, 7.548, 17.99], [6.734, 0.776, 23.527], [3.241, 6.029, 23.539], [0.159, 6.438, 14.418], [6.604, 5.328, 15.494], [1.458, 4.762, 17.934], [3.238, 9.908, 22.051], [8.607, 10.391, 17.726], [3.301, 4.863, 19.859], [6.738, 6.029, 23.545], [3.079, 2.157, 19.713], [8.488, 8.795, 21.777], [-0.356, 10.099, 19.925], [9.727, 8.78, 18.208], [4.988, 3.544, 21.773], [-0.254, 6.029, 23.548], [1.484, 2.07, 23.159], [8.515, 5.147, 17.565], [4.858, 6.136, 19.45], [1.342, 6.05, 16.102], [-0.068, 4.514, 16.041], [-0.261, 9.91, 22.053], [-0.267, 0.775, 23.528], [8.49, 7.327, 23.173], [3.342, 8.734, 18.285], [6.737, 4.662, 22.07], [4.559, 8.492, 15.212], [3.235, 3.218, 23.588], [-0.258, 8.473, 23.587], [4.949, 4.997, 17.716], [3.328, 3.437, 18.077], [-0.094, 7.32, 19.493], [3.088, 10.001, 19.893], [0.085, 8.717, 14.667], [2.052, 7.288, 17.619], [8.146, 2.806, 18.624], [4.892, 0.867, 19.405], [9.977, 10.255, 11.218], [1.974, 2.551, 14.315], [6.308, 10.463, 16.014], [1.615, 6.697, 11.663], [3.693, 5.304, 11.595], [4.878, 6.525, 16.038], [-0.079, 2.639, 14.582], [8.581, 4.123, 14.311], [2.104, 1.763, 17.342], [0.572, 10.748, 15.24], [3.097, 5.634, 15.494]]}, "run_times": ["melt and quench of 2 cells with the learned potential PET-MAD, 64 runs (163 atoms): 1,997 to 6,034 s each on 4 vCPUs (AMD EPYC, Intel Xeon).", "r²SCAN relaxation, 128 runs (163 atoms): 150 to 2,032 s each on 16 vCPUs (AMD EPYC, Intel Xeon).", "HSE06 single point, 4 runs (163 atoms): 460 to 1,134 s each on 16 vCPUs (AMD EPYC, Intel Xeon)."]}